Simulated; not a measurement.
{"material": "amorphous SiO₂/largely crystalline HfO₂ with an oxide layer of 75% Ga and 25% La", "family": "dipole layers between amorphous silica and largely crystalline hafnia", "design": {"dopant": "Ga", "codopant": "La", "share": 25}, "added_cations_1e14_per_cm2": {"Ga": 5.44, "La": 1.81}, "method": "Learned potentials made this structure. NEP89 quenched the two films, and PET-MAD relaxed them, and then, with every mass set to 25 u, melted the middle of the stack at 5000 K, held it at 3200 K for 4.5 ps, cooled it to 1400 K in 9 ps and then to 100 K, and relaxed it. r²SCAN at 500 eV (PAW, Γ point, dipole correction) then relaxed it for up to 12 steps, towards 0.12 eV/Å. Atoms tagged 0 stayed where the potentials put them, and those tagged 2 moved as one body. The undoped stacks' and crystalline oxides' values were calculated beforehand in the DFT code, with the same PAW files. A threshold shift is the vacuum step of a blank, which is the same stack with a layer of HfO₂, less this stack's.", "check_against_measurements": "This method missed its check: for six elements, differences between mean shifts were 0.32 V off, where 0.25 was allowed and predicting no change gives 0.44. That supports a large change's direction, and not its size. The other quantities are unchecked. No measured shift was compared for Ga.", "limits": "There is no silicon channel, gate metal or fixed charge, and the layer was put at the interface by hand. The potentials have no explicit long-range electrostatics. PET-MAD's energies favour large dipoles more than r²SCAN's do, so it probably exaggerates differences between layers. The slab's free faces can set its gap. The melt's height is fixed by an assumed volume for each oxide, which the added thickness mostly repeats.", "note": "This is one small glass. Its step scatters from glass to glass by 0.6 to 1.2 V, depending on the layer, so only the mean of many is a prediction. A state's shares are as the DFT code divides it among the atoms, and another division would give other shares.", "zero_of_the_shifts": "The blank only adds HfO₂ to HfO₂, which should shift nothing, yet its vacuum step lies 0.26 ± 0.05 V from that of the stack with no layer, for an unknown cause. So the zero of these shifts is unsure by about that much, and those from the blank were mostly more negative than the measured ones. This layer's mean shift is negative from the blank and positive from the stack with no layer, so the calculation doesn't show which way it moves a threshold.", "threshold_shift_of_all_cells_V": {"mean": -0.151, "standard_error": 0.07, "cells": 128, "mean_from_the_stack_with_no_layer": 0.114}, "r2SCAN": {"vacuum_step_hafnia_less_silica_eV": -0.335, "slab_gap_eV": 3.74, "highest_filled_state_shares": {"O": 0.95, "Si": 0.0, "Hf": 0.05, "Ga": 0.0, "La": 0.0}, "lowest_empty_state_shares": {"O": 0.6, "Si": 0.05, "Hf": 0.1, "Ga": 0.23, "La": 0.02}, "threshold_shift_V": -1.283, "largest_force_left_eV_per_angstrom": 0.071, "dopants": {"Ga": {"effective_coordination_number": 4.02, "oxygen_bond_angstrom": 1.86, "share_of_its_oxygens_on_Si": 0.42, "share_of_its_oxygens_on_Hf": 0.58}, "La": {"effective_coordination_number": 3.87, "oxygen_bond_angstrom": 2.346, "share_of_its_oxygens_on_Si": 0.5, "share_of_its_oxygens_on_Hf": 0.6}}, "Si_O_Si_bridges": 41, "oxygens_on_one_Si": 14, "O_O_bonds": 0}, "structure_from_the_learned_potentials": {"cell_angstrom": [10.5, 10.5, 29.0], "elements": "O O O O O O Si Si O Si Si O Si Si O O O Si O O O O O Si O Si O O O O O O Si O O Si Si Si O Si O O O O Si O O O Si O O Si Si Si O Si O O O Si O Si O O O Si O O O Si O O O Hf O Hf O O Hf O O O O O Hf Hf O O O O O O Hf O Hf O O O O Hf O O O O O O Hf Hf Hf Hf O O Hf O O O Hf Hf O O O Hf O O O Hf Hf Hf O Hf O O O Hf Hf O O Hf O O O O O Hf O Ga O O O O Ga O La Ga O O Ga Ga O La O O Ga O", "tags": "01001011010111000000111110000110010111011001010100001110001000111111111121122112221212221211211211112221111212112222212221212222212112111211211111111111111111111111", "positions_angstrom": [[6.141, 8.973, 7.472], [0.955, 6.747, 15.083], [9.391, 1.949, 9.231], [10.166, 5.298, 6.425], [0.853, 7.738, 10.055], [6.963, 2.756, 8.584], [8.344, 3.222, 9.366], [3.821, 8.68, 13.456], [1.742, 6.793, 5.653], [4.763, 8.614, 10.488], [8.683, 5.002, 7.032], [8.896, 0.479, 11.325], [1.6, 6.721, 13.599], [5.282, 0.146, 15.021], [5.403, 3.307, 6.626], [3.148, 7.397, 7.83], [1.824, 9.548, 8.155], [3.17, 6.574, 6.426], [3.683, 3.306, 8.604], [4.172, 9.455, 9.221], [4.289, 9.114, 11.946], [0.434, 6.587, 12.411], [8.877, 7.418, 10.982], [3.82, 3.078, 10.228], [6.409, 8.624, 10.461], [0.199, 6.823, 6.176], [8.494, 9.266, 6.748], [4.538, 7.1, 5.697], [6.724, 8.22, 5.176], [0.888, 1.2, 11.855], [2.365, 3.158, 10.946], [7.877, 6.436, 6.81], [0.592, 8.653, 8.742], [4.682, 4.388, 10.827], [10.077, 9.801, 9.225], [9.032, 0.426, 9.684], [10.436, 7.743, 11.385], [7.845, 7.464, 14.182], [7.638, 0.006, 8.986], [7.274, 7.534, 11.282], [8.662, 6.15, 13.694], [3.407, 5.007, 6.677], [8.854, 4.558, 8.605], [2.612, 5.505, 13.408], [5.357, 8.448, 6.114], [1.588, 2.971, 18.213], [4.016, 9.436, 6.457], [8.592, 8.811, 14.692], [8.147, 7.855, 5.966], [7.968, 3.675, 6.346], [6.979, 1.038, 6.638], [7.304, 10.127, 7.459], [10.206, 0.21, 12.308], [5.26, 5.716, 10.106], [10.349, 9.978, 16.282], [4.506, 4.257, 7.593], [0.11, 7.644, 7.578], [5.345, 5.358, 8.506], [7.034, 7.887, 12.838], [3.329, 9.028, 7.905], [9.567, 7.525, 5.198], [6.842, 2.643, 6.974], [8.111, 3.59, 10.938], [0.046, 9.165, 12.097], [4.353, 7.034, 10.343], [9.192, 10.26, 15.181], [4.65, 1.826, 10.735], [6.023, 9.51, 15.946], [6.704, 6.058, 10.832], [1.483, 2.679, 12.211], [6.972, 6.84, 15.458], [3.841, 10.025, 14.411], [10.271, 3.556, 23.822], [3.172, 9.301, 18.491], [1.258, 8.034, 18.099], [10.269, 10.247, 22.297], [5.02, 9.128, 22.009], [4.62, 2.69, 18.556], [5.133, 6.631, 19.624], [5.019, 6.406, 21.81], [5.02, 3.877, 22.0], [6.768, 3.557, 23.819], [5.065, 5.174, 18.23], [8.519, 9.132, 22.004], [5.034, 1.112, 19.733], [6.77, 4.995, 22.29], [10.272, 6.363, 23.762], [10.267, 1.113, 23.773], [8.063, 5.477, 18.101], [1.519, 9.127, 22.005], [10.317, 5.232, 19.792], [3.33, 7.66, 19.677], [1.519, 7.654, 23.394], [3.114, 5.119, 20.047], [3.216, 4.123, 18.238], [8.52, 3.882, 22.008], [1.702, 0.008, 17.977], [3.359, 8.121, 16.654], [0.06, 2.501, 16.222], [6.853, 9.2, 18.346], [5.027, 1.156, 21.812], [8.52, 6.409, 21.807], [3.267, 8.803, 23.824], [4.989, 10.228, 18.244], [3.404, 10.473, 20.189], [8.87, 2.968, 18.641], [6.674, 3.923, 18.668], [1.52, 2.408, 23.398], [8.579, 6.739, 19.665], [5.019, 7.656, 23.396], [8.261, 3.253, 13.71], [8.213, 0.995, 15.565], [10.272, 4.993, 22.29], [3.27, 6.36, 23.766], [1.524, 6.404, 21.808], [10.268, 8.804, 23.821], [3.27, 10.241, 22.296], [10.239, 9.464, 18.379], [6.769, 6.363, 23.765], [6.77, 8.805, 23.822], [8.521, 1.162, 21.813], [10.399, 3.946, 17.804], [1.522, 3.875, 22.004], [10.101, 0.082, 20.065], [3.271, 3.554, 23.821], [3.271, 4.993, 22.291], [8.519, 7.659, 23.392], [5.021, 2.409, 23.395], [3.272, 1.112, 23.765], [8.474, 1.286, 19.716], [1.516, 1.155, 21.815], [6.811, 7.821, 19.924], [5.625, 7.626, 17.8], [6.77, 10.247, 22.297], [9.044, 4.554, 12.529], [6.781, 10.435, 20.108], [6.75, 5.245, 20.207], [8.52, 2.409, 23.399], [8.638, 8.12, 18.091], [6.723, 2.414, 19.944], [6.774, 1.114, 23.773], [8.387, 0.107, 18.119], [2.296, 8.158, 13.307], [1.405, 6.613, 19.69], [2.269, 2.595, 13.645], [7.751, 5.401, 16.284], [6.738, 3.74, 16.509], [0.266, 3.735, 12.379], [5.066, 3.579, 13.928], [10.277, 7.834, 20.013], [8.91, 2.688, 15.373], [6.129, 0.649, 13.768], [1.834, 1.198, 16.048], [1.836, 7.091, 16.596], [9.298, 4.492, 16.028], [3.499, 3.899, 16.088], [5.212, 3.098, 15.721], [3.29, 4.064, 14.173], [4.685, 1.369, 15.932], [6.232, 2.244, 12.288], [1.63, 5.559, 17.734], [10.001, 0.436, 13.884], [5.148, 7.841, 15.994], [4.682, 7.56, 14.231]]}, "structure_after_r2SCAN": {"cell_angstrom": [10.5, 10.5, 29.0], "elements": "O O O O O O Si Si O Si Si O Si Si O O O Si O O O O O Si O Si O O O O O O Si O O Si Si Si O Si O O O O Si O O O Si O O Si Si Si O Si O O O Si O Si O O O Si O O O Si O O O Hf O Hf O O Hf O O O O O Hf Hf O O O O O O Hf O Hf O O O O Hf O O O O O O Hf Hf Hf Hf O O Hf O O O Hf Hf O O O Hf O O O Hf Hf Hf O Hf O O O Hf Hf O O Hf O O O O O Hf O Ga O O O O Ga O La Ga O O Ga Ga O La O O Ga O", "tags": "01001011010111000000111110000110010111011001010100001110001000111111111121122112221212221211211211112221111212112222212221212222212112111211211111111111111111111111", "positions_angstrom": [[6.141, 8.973, 7.472], [0.897, 6.403, 14.837], [9.391, 1.949, 9.231], [10.166, 5.298, 6.425], [0.85, 7.713, 10.032], [6.963, 2.756, 8.584], [8.342, 3.219, 9.353], [3.718, 8.427, 13.317], [1.742, 6.793, 5.653], [4.746, 8.55, 10.446], [8.683, 5.002, 7.032], [8.866, 0.4, 11.308], [1.565, 6.399, 13.37], [5.145, -0.162, 14.893], [5.403, 3.307, 6.626], [3.148, 7.397, 7.83], [1.824, 9.548, 8.155], [3.17, 6.574, 6.426], [3.683, 3.306, 8.604], [4.172, 9.455, 9.221], [4.232, 9.032, 11.888], [0.359, 6.276, 12.197], [8.824, 7.262, 10.804], [3.833, 2.99, 10.203], [6.387, 8.53, 10.393], [0.199, 6.823, 6.176], [8.494, 9.266, 6.748], [4.538, 7.1, 5.697], [6.724, 8.22, 5.176], [0.916, 0.847, 11.768], [2.359, 2.852, 10.865], [7.877, 6.436, 6.81], [0.592, 8.653, 8.742], [4.536, 4.362, 10.821], [10.077, 9.801, 9.225], [9.034, 0.423, 9.672], [10.355, 7.544, 11.294], [7.78, 7.271, 14.086], [7.638, 0.006, 8.986], [7.242, 7.406, 11.19], [8.639, 5.995, 13.588], [3.407, 5.007, 6.677], [8.854, 4.558, 8.605], [2.568, 5.181, 13.162], [5.357, 8.448, 6.114], [1.486, 2.62, 18.014], [4.016, 9.436, 6.457], [8.499, 8.605, 14.646], [8.147, 7.855, 5.966], [7.968, 3.675, 6.346], [6.979, 1.038, 6.638], [7.304, 10.127, 7.459], [10.155, -0.018, 12.269], [5.172, 5.655, 10.109], [10.227, 9.764, 16.169], [4.506, 4.257, 7.593], [0.11, 7.644, 7.578], [5.345, 5.358, 8.506], [7.025, 7.762, 12.741], [3.329, 9.028, 7.905], [9.567, 7.525, 5.198], [6.842, 2.643, 6.974], [8.103, 3.561, 10.915], [-0.156, 8.899, 12.14], [4.284, 6.99, 10.3], [9.067, 10.07, 15.089], [4.767, 1.781, 10.621], [5.897, 9.19, 15.788], [6.622, 5.954, 10.793], [1.473, 2.35, 12.114], [6.868, 6.579, 15.3], [3.674, 9.712, 14.349], [10.114, 3.185, 23.614], [3.071, 8.936, 18.288], [1.097, 7.674, 17.88], [10.112, 9.875, 22.088], [4.863, 8.757, 21.801], [4.47, 2.341, 18.363], [5.001, 6.276, 19.431], [4.862, 6.035, 21.602], [4.863, 3.505, 21.792], [6.611, 3.186, 23.611], [4.943, 4.83, 18.027], [8.362, 8.76, 21.796], [4.89, 0.758, 19.532], [6.612, 4.624, 22.082], [10.115, 5.991, 23.554], [10.11, 0.742, 23.565], [7.9, 5.167, 17.944], [1.362, 8.755, 21.797], [10.182, 4.886, 19.572], [3.184, 7.293, 19.47], [1.362, 7.283, 23.185], [2.97, 4.761, 19.848], [3.102, 3.792, 18.047], [8.364, 3.51, 21.8], [1.62, -0.353, 17.79], [3.227, 7.742, 16.44], [-0.086, 2.212, 16.067], [6.719, 8.855, 18.154], [4.87, 0.784, 21.604], [8.363, 6.038, 21.599], [3.11, 8.431, 23.616], [4.857, 9.897, 18.035], [3.275, 10.093, 19.981], [8.746, 2.637, 18.465], [6.556, 3.58, 18.478], [1.363, 2.036, 23.19], [8.448, 6.414, 19.488], [4.862, 7.284, 23.188], [8.205, 3.075, 13.611], [8.042, 0.778, 15.415], [10.115, 4.622, 22.082], [3.113, 5.988, 23.558], [1.367, 6.032, 21.6], [10.111, 8.432, 23.612], [3.112, 9.869, 22.087], [10.111, 9.129, 18.191], [6.612, 5.992, 23.556], [6.613, 8.433, 23.614], [8.364, 0.79, 21.604], [10.298, 3.63, 17.66], [1.364, 3.503, 21.796], [9.957, -0.258, 19.858], [3.114, 3.183, 23.613], [3.114, 4.621, 22.083], [8.362, 7.288, 23.184], [4.864, 2.038, 23.186], [3.115, 0.741, 23.557], [8.325, 0.94, 19.513], [1.359, 0.783, 21.607], [6.67, 7.471, 19.735], [5.464, 7.292, 17.62], [6.613, 9.875, 22.089], [9.102, 4.367, 12.5], [6.633, 10.08, 19.905], [6.59, 4.881, 20.012], [8.363, 2.037, 23.191], [8.512, 7.782, 17.906], [6.579, 2.055, 19.73], [6.617, 0.743, 23.565], [8.228, -0.227, 17.914], [2.227, 7.845, 13.046], [1.274, 6.275, 19.496], [2.26, 2.278, 13.538], [7.659, 5.151, 16.131], [6.692, 3.435, 16.306], [0.235, 3.378, 12.288], [5.032, 3.281, 13.778], [10.152, 7.488, 19.836], [8.749, 2.473, 15.291], [5.97, 0.296, 13.61], [1.716, 0.93, 15.924], [1.703, 6.729, 16.397], [9.232, 4.277, 15.901], [3.433, 3.627, 15.904], [5.133, 2.798, 15.57], [3.26, 3.779, 13.999], [4.59, 1.082, 15.787], [6.313, 1.949, 12.239], [1.503, 5.206, 17.534], [9.927, 0.264, 13.827], [5.018, 7.521, 15.808], [4.593, 7.278, 14.023]]}, "run_times": ["melt and quench of 2 cells with the learned potential PET-MAD, 64 runs (164 atoms): 2,254 to 5,695 s each on 4 vCPUs (AMD EPYC, Intel Xeon).", "r²SCAN relaxation, 128 runs (164 atoms): 129 to 1,368 s each on 16 vCPUs (AMD EPYC, Intel Xeon).", "HSE06 single point, 4 runs (164 atoms): 398 to 776 s each on 16 vCPUs (AMD EPYC)."]}